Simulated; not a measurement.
{"film": "amorphous In–La oxide (In:La = 5:1)", "defect": "one added H", "series": "Added H atoms in amorphous In–La oxide (In:La = 5:1), from site to site", "method": "Plane-wave PAW DFT in our DFT code, at the one k-point (¼, ¼, ¼) and at the film's own fixed lattice. r²SCAN found the structures, with the middle of a smooth cutoff at 330 eV in the searches and then at 540 eV. HSE06, DD-PBE0 and HISS are single points at those structures, at 510 eV. DD-PBE0 has 1/ε∞ = 0.245 of exact exchange, by the film's calculated ε∞, and HISS is a double range-separated hybrid. An even number of electrons was relaxed without spin, and then tested for a lower magnetic state in r²SCAN, but in the hybrids only at saddles with a narrow gap. \"HSE06, relaxed\" is no single point, but has each structure converged again in HSE06. At each charge DFT relaxed starting structures about the site, and for a full shell that stayed there a learned potential proposed more. The lowest form at the site was taken, which needn't be the lowest in the cell. Where hops were searched, it then settled, step by step, into any lower minimum that it reaches with its electrons kept, either over less than 0.2 eV or, if that minimum is no hop away, by a way no higher than its lowest hop. Values are for the settled form unless they say otherwise. H was searched throughout one sphere, of radius 3.5 Å about an O, so its forms lie at different places. At +1 it's a hydroxyl. At −1 it was searched as H⁻ on metal, and separately as a hydroxyl beside two electrons that metals trap within 4.2 Å of the H, and a level takes the lower of those in each method unless it says otherwise. That second search mostly began by drawing two metals together as the O between them made way, or by making room for a lone pair on any Sn, Sb or Ge. It had no learned potential, hops or settling, so how fast its form arises is unknown, and charge 0 wasn't started from it. A hop moves an O or H by over 1.5 Å to another site, or changes what an H is bonded to. It keeps any trapped electrons at every minimum and saddle on its way, and in r²SCAN has a barrier back of at least 0.15 eV. Its barrier is r²SCAN's highest saddle over the start, with no zero-point energy or correction for images. Where it has several, those within 0.1 eV of that one were tested too, and some lower ones, as where its prefactor is large. Its rate adds the waiting time over any of them that lengthens the wait by a quarter or more in some method. An untested one may still be the slowest. A rate is along that one way, and counts no time in any minimum but the start. A hop's end may fall further. A single hop may be undone, so these aren't the activation energies of diffusion. Climbing-image nudged elastic bands (NEBs) ran towards the likeliest neighbouring minima. A saddle was sought at each hump, and any that converged was relaxed down both sides, until saddles, or NEBs with no hump, joined the two ends, or a few rounds had run. The lowest hops found are given, with each sort of end in turn. Rates are from harmonic transition-state theory with quantum modes and no thermal expansion, times Skodje and Truhlar's tunnelling factor for a parabolic barrier. A prefactor is one saddle's rate divided by exp(−barrier/kT), so it includes the zero-point energy, which the barrier leaves out. Every method's rate has r²SCAN's prefactor, in which any other mode within 15 cm⁻¹ of zero counts as 15. The modes are the whole cell's, at the lower cutoff. Structures and charges are r²SCAN's. A metal counts as bonded to O and to H within 2.65 and 2.45 Å for In and 3.2 and 2.9 Å for La. A bond to O is broken or made if it passes that by 0.15 Å on both sides. Coordinates are in Å from the O, the vacant site, the H or the middle of two H.", "film's_making": "The film is modelled by 6 cubic and periodic cells of 150 atoms, with no surface and no hydrogen of their own. They're fully oxidised (In at +3, La at +3), so no cation dopes them, and they have no carriers. A learned potential cooled each from a melt, at 30 K/ps from 1,900 to 700 K, at no pressure. Its cations began mixed at random, and cells so small can't show whether they would separate. r²SCAN relaxed the cells to zero pressure, though a cube keeps a shear stress, mostly of 1 to 2 GPa, and aged them: it put a vacancy (neutral, and +2) or a proton at each O, or a hydride beside each metal atom, relaxed, undid that and relaxed again, and kept forms that were over 0.04 eV lower with no O–O or metal–metal bond. A wider search can still find lower ones. A sputtered or ALD film isn't made so, and its structure may differ.", "known_errors": "A random sample of defects was repeated, across some tens of amorphous oxides of In or Sn with various other cations. At the same structures, 55 r²SCAN barriers differed in VASP by 0.04 eV (root mean square; 5% of their mean). Against the RPA at the same structures, 227 barriers differed by 14% of their mean in r²SCAN, 8% in HSE06, 7% in DD-PBE0 and 18% in HISS (root mean squares). On average r²SCAN's were 7% lower, and HISS's 7% higher. The following tests are of the same methods in amorphous In–Ga–Zn oxides, and not in this film. At 34 sites r²SCAN's search was repeated with twice the effort and another seed. Of their 50 lowest barriers, 37 stayed within 0.05 eV. The rest moved by a median of 24%, and three several-fold, mostly as the defect began in another form. At the full cutoff and with opposite finite differences, 12 hops' r²SCAN prefactors moved by 0.08 of a decade (root mean square; 20%), but the harmonic approximation itself wasn't tested. Converged again in cells eight times as large, in r²SCAN at the lower cutoff, 61 barriers moved by 0.10 eV (root mean square; 12% of their mean), and most where the defect rearranges the film widely. Nine more had saddles whose filled level lay over r²SCAN's conduction edge or within 0.3 eV of it, and at least four of those ionised. Even with their electrons kept at the defect, the nine fell by 25% on average (17% in HSE06 at those structures), and two by over 75%. ", "lab_check": "Nothing that this method gives for defects in this film has been checked against measurements. Against six measured amorphous oxides with Sn or Mg, HSE06's gaps were on average 31% too narrow, and HISS's and DD-PBE0's 12 and 15% off (root mean squares). What follows is of the same method in oxides of In, Ga and Zn alone. We found no measurement of single hops in a film, or of H⁻'s, so only H⁺'s long-range diffusion was tested. For H⁺ in crystalline In₂O₃, HSE06's diffusivity at 450 °C was 6 times the measured one, within our bar of 30 times, but its activation energy was 44% (0.21 eV) too high, which misses our bar of 25%. In amorphous InGaZnO₄, HSE06's diffusivity (a geometric mean of eight cells) was off from four measured ones by a factor of 12 (from the logarithms' root mean square), within the bar of 30, being about 12 times too low at 100 °C and 19 times too high at 400. Its activation energy was 54% (0.44 eV) over the slope through those four, which misses the bar of 25%, and the other methods' were 46 to 68% over. The search was widened after the first comparison, in which HSE06 had a factor of 14 and 61%. The four are from one study, by way of a later paper's figure, of films rich in H whose ratio we took to be 1:1:1, and don't lie on one line: deuterium's slope up to 200 °C is 0.89 eV, and H's from 300 °C is 1.29. In crystalline ZnO, where we set no bar as measured slopes disagree, HSE06's diffusivity at 300 °C was about 85 times two measured ones, which traps may lower. Models of films' anneals and transistors' drift that were built on like calculations have missed their tests against measurements.", "cell": {"atoms": "In50 La10 O90", "side_Å": 12.82, "film's_density_g/cm³": 6.82}, "site": "cell 4, site 104, an O that was chosen at random, apart from its cell's others", "charges": [{"charge": "+1", "start": {"hydrogen_is": "a hydroxyl", "hydrogen": [{"nearest_O_Å": 1.006, "next_O_Å": 1.67, "between_those_O_Å": 2.67, "nearest_O's_metals": "In at 2.18 Å (6 O), In at 2.24 Å (5 O), La at 2.68 Å (7 O)", "Bader_charge_e": 0.62}]}, "search": "12 relaxations at neighbouring places, 35 NEBs and 47 saddles", "hops": [{"hop": "the proton moves to another O", "saddles_on_the_way": 2, "at_the_highest": "H turns on its O", "H_moves_Å": [3.25], "film's_change": {"furthest_move": "O by 0.97 Å", "move_over_0.5_Å": "5 O and 2 In", "bonds_broken": "5 In–O and 2 La–O", "bonds_made": "6 In–O and 1 La–O"}, "saddle": {"its_unstable_mode_moves_most": "H", "hydrogen": [{"nearest_O_Å": 0.969, "next_O_Å": 2.64, "between_those_O_Å": 3.49, "nearest_O's_metals": "In at 2.21 Å (6 O), La at 2.56 Å (7 O)", "Bader_charge_e": 0.54}], "atoms_within_3.5_Å_of_the_moving_H_xyz": "H 0.00 0.00 0.00; O 0.96 0.06 0.12; In 0.83 0.67 2.24; In -0.11 -1.56 -2.04; O -1.96 -0.39 -1.73; O -0.31 2.66 0.27; O -0.33 -1.12 2.49; O -0.44 -2.84 -0.51; La 1.58 2.20 -1.13; O 0.55 0.03 -3.10; O -1.19 1.41 2.78; In -0.67 -2.91 1.57", "imaginary_wavenumber_cm⁻¹": 113}, "end": {"hydrogen_is": "a hydroxyl", "hydrogen": [{"nearest_O_Å": 0.969, "next_O_Å": 2.26, "between_those_O_Å": 2.76, "nearest_O's_metals": "In at 2.17 Å (5 O), In at 2.27 Å (6 O), La at 2.60 Å (7 O)", "Bader_charge_e": 0.56}]}, "end_over_the_start_eV": {"r²SCAN": 0.0, "HSE06": -0.03, "DD-PBE0": -0.02, "HISS": -0.13}, "barrier_eV": {"r²SCAN": 0.78, "HSE06": 0.63, "DD-PBE0": 0.64, "HISS": 0.43}, "barrier's_range_across_methods": {"eV": 0.35, "percent_of_their_mean": 56}, "zero-point_change_eV": 0.06, "rates": {"100 °C": {"prefactor_THz": 0.16, "log10_of_the_rate_per_second": {"r²SCAN": 0.7, "HSE06": 2.7, "DD-PBE0": 2.5, "HISS": 5.4}, "range_in_decades": 4.7, "H's_rate_over_D's": 1.0}, "250 °C": {"prefactor_THz": 0.24, "log10_of_the_rate_per_second": {"r²SCAN": 3.9, "HSE06": 5.3, "DD-PBE0": 5.2, "HISS": 7.2}, "range_in_decades": 3.3, "H's_rate_over_D's": 1.0}, "400 °C": {"prefactor_THz": 0.29, "log10_of_the_rate_per_second": {"r²SCAN": 5.6, "HSE06": 6.8, "DD-PBE0": 6.7, "HISS": 8.2}, "range_in_decades": 2.6, "H's_rate_over_D's": 1.0}}}, {"hop": "the proton moves to another O", "saddles_on_the_way": 1, "at_the_highest": "H turns on its O", "H_moves_Å": [3.26], "film's_change": {"furthest_move": "O by 1.54 Å", "move_over_0.5_Å": "2 O", "bonds_broken": "1 In–O", "bonds_made": "1 La–O"}, "saddle": {"its_unstable_mode_moves_most": "H", "hydrogen": [{"nearest_O_Å": 0.968, "next_O_Å": 2.22, "between_those_O_Å": 2.72, "nearest_O's_metals": "In at 2.08 Å (5 O), In at 2.11 Å (5 O)", "Bader_charge_e": 0.58}], "atoms_within_3.5_Å_of_the_moving_H_xyz": "H 0.00 0.00 0.00; O 0.37 -0.88 -0.16; O -1.24 0.68 -1.72; In 0.66 -0.57 -2.20; In 0.06 -1.78 1.71; O 0.30 0.09 2.54; O 2.57 1.30 0.58; In 1.38 1.92 2.16; In -2.87 1.56 -0.73; O -1.92 -1.74 2.25; O 1.41 1.11 -3.00", "imaginary_wavenumber_cm⁻¹": 260}, "end": {"hydrogen_is": "a hydroxyl", "hydrogen": [{"nearest_O_Å": 0.976, "next_O_Å": 1.95, "between_those_O_Å": 2.64, "nearest_O's_metals": "In at 2.12 Å (5 O), In at 2.14 Å (5 O), La at 2.78 Å (8 O)", "Bader_charge_e": 0.6}]}, "end_over_the_start_eV": {"r²SCAN": 0.67, "HSE06": 0.61, "DD-PBE0": 0.61, "HISS": 0.53}, "barrier_eV": {"r²SCAN": 0.92, "HSE06": 0.84, "DD-PBE0": 0.85, "HISS": 0.77}, "barrier's_range_across_methods": {"eV": 0.15, "percent_of_their_mean": 17}, "zero-point_change_eV": 0.0, "rates": {"100 °C": {"prefactor_THz": 23.0, "log10_of_the_rate_per_second": {"r²SCAN": 1.0, "HSE06": 2.0, "DD-PBE0": 1.9, "HISS": 2.9}, "range_in_decades": 2.0, "H's_rate_over_D's": 1.2}, "250 °C": {"prefactor_THz": 29.0, "log10_of_the_rate_per_second": {"r²SCAN": 4.6, "HSE06": 5.3, "DD-PBE0": 5.3, "HISS": 6.0}, "range_in_decades": 1.4, "H's_rate_over_D's": 1.1}, "400 °C": {"prefactor_THz": 33.0, "log10_of_the_rate_per_second": {"r²SCAN": 6.7, "HSE06": 7.2, "DD-PBE0": 7.2, "HISS": 7.7}, "range_in_decades": 1.1, "H's_rate_over_D's": 1.1}}}, {"hop": "the proton moves to another O", "saddles_on_the_way": 2, "H_moves_Å": [3.2], "film's_change": {"furthest_move": "O by 0.98 Å", "move_over_0.5_Å": "5 O and 2 In", "bonds_broken": "4 In–O and 1 La–O", "bonds_made": "5 In–O and 1 La–O"}, "saddle": {"its_unstable_mode_moves_most": "H", "hydrogen": [{"nearest_O_Å": 1.189, "next_O_Å": 1.3, "between_those_O_Å": 2.49, "nearest_O's_metals": "In at 2.20 Å (5 O), In at 2.24 Å (5 O), La at 2.56 Å (7 O)", "Bader_charge_e": 0.59}], "atoms_within_3.5_Å_of_the_moving_H_xyz": "H 0.00 0.00 0.00; O -0.79 0.01 0.89; O 0.95 -0.04 -0.89; In 0.69 -0.93 2.22; In -2.46 -0.99 -0.21; La -1.18 2.46 0.29; O -2.19 0.30 -1.73; In 1.00 -2.39 -1.10; O -1.12 -2.50 -1.06; O 0.47 -2.76 1.00; In 0.64 1.04 -2.75; In 3.15 0.11 -0.24; O 2.75 -0.84 1.62; O -0.31 2.82 -1.95", "imaginary_wavenumber_cm⁻¹": 880}, "end": {"hydrogen_is": "a hydroxyl", "hydrogen": [{"nearest_O_Å": 0.986, "next_O_Å": 1.86, "between_those_O_Å": 2.81, "nearest_O's_metals": "In at 2.16 Å (5 O), In at 2.32 Å (6 O)", "Bader_charge_e": 0.58}]}, "end_over_the_start_eV": {"r²SCAN": 0.14, "HSE06": 0.03, "DD-PBE0": 0.04, "HISS": -0.13}, "barrier_eV": {"r²SCAN": 1.0, "HSE06": 0.95, "DD-PBE0": 0.96, "HISS": 0.93}, "barrier's_range_across_methods": {"eV": 0.07, "percent_of_their_mean": 7}, "zero-point_change_eV": -0.09, "other_saddles_that_slow_it": [{"over_r²SCAN's_highest_eV": {"r²SCAN": -0.03, "HSE06": -0.02, "DD-PBE0": -0.02, "HISS": -0.07}, "imaginary_wavenumber_cm⁻¹": 44, "zero-point_change_eV": 0.01, "prefactor_THz": {"100 °C": 2.0, "250 °C": 2.3, "400 °C": 2.5}}], "rates": {"100 °C": {"prefactor_THz": 52.0, "log10_of_the_rate_per_second": {"r²SCAN": -0.8, "HSE06": -0.3, "DD-PBE0": -0.4, "HISS": 0.6}, "range_in_decades": 1.4, "H's_rate_over_D's": 1.1}, "250 °C": {"prefactor_THz": 26.0, "log10_of_the_rate_per_second": {"r²SCAN": 3.0, "HSE06": 3.4, "DD-PBE0": 3.3, "HISS": 4.0}, "range_in_decades": 1.0, "H's_rate_over_D's": 1.2}, "400 °C": {"prefactor_THz": 17.0, "log10_of_the_rate_per_second": {"r²SCAN": 5.1, "HSE06": 5.4, "DD-PBE0": 5.3, "HISS": 5.8}, "range_in_decades": 0.7, "H's_rate_over_D's": 1.2}}, "notes": ["Its rates, and H's over D's (in r²SCAN), count the other saddle given too, while the barrier and the prefactor beside them are those of r²SCAN's highest alone. A height over it is from single points at both saddles, as the search left them, with spin tested only at a narrow gap."]}], "notes": ["At the start, relaxing in HSE06 led to another structure, with a move of 0.5 Å, so that has no value."]}, {"charge": "−1", "start": {"hydrogen_is": "H on metal", "hydrogen": [{"nearest_O_Å": 2.567, "its_metals": "In at 1.80 Å (4 O), In at 2.17 Å (5 O)", "Bader_charge_e": -0.41}]}, "search": "62 relaxations at neighbouring places, 37 NEBs and 41 saddles", "ionising": "It can give electrons to the conduction band, as it becomes a hydroxyl. In r²SCAN the lowest such way found has its top 0.60 eV over the start. That is only an upper bound, and has no rate, since the band lies well over its true edge at this k-point.", "hops": [{"hop": "H moves among the metals", "saddles_on_the_way": 3, "at_the_highest": "a rearrangement on the way", "H_moves_Å": [3.31], "film's_change": {"furthest_move": "O by 1.78 Å", "move_over_0.5_Å": "5 O and 1 In", "bonds_broken": "5 In–O and 2 La–O", "bonds_made": "4 In–O"}, "saddle": {"its_unstable_mode_moves_most": "In", "hydrogen": [{"nearest_O_Å": 2.419, "its_metals": "In at 2.14 Å (5 O), In at 2.35 Å (5 O), La at 2.60 Å (7 O)", "Bader_charge_e": -0.54}], "atoms_within_3.5_Å_of_the_moving_H_xyz": "H 0.00 0.00 0.00; In 0.32 1.61 -1.37; In 1.40 -1.83 0.46; O -1.86 0.46 -1.47; O -0.45 -2.46 -0.39; O 2.35 -0.41 -0.88; O 1.33 2.14 0.32; La -2.45 0.06 0.85; In -0.78 -1.29 -2.12; O 2.30 -0.36 1.86; In 1.14 1.47 2.33; O -0.86 0.95 2.79; O 0.17 0.57 -3.15", "imaginary_wavenumber_cm⁻¹": 88}, "end": {"hydrogen_is": "H on metal", "hydrogen": [{"nearest_O_Å": 2.497, "its_metals": "In at 1.85 Å (4 O), La at 2.42 Å (7 O)", "Bader_charge_e": -0.53}]}, "end_over_the_start_eV": {"r²SCAN": 0.19, "HSE06": 0.03, "DD-PBE0": 0.04, "HISS": -0.12, "HSE06, relaxed": 0.06}, "barrier_eV": {"r²SCAN": 0.48, "HSE06": 0.38, "DD-PBE0": 0.38, "HISS": 0.32, "HSE06, relaxed": 0.4}, "barrier's_range_across_methods": {"eV": 0.15, "percent_of_their_mean": 39}, "zero-point_change_eV": 0.01, "other_saddles_that_slow_it": [{"over_r²SCAN's_highest_eV": {"r²SCAN": -0.06, "HSE06": 0.01, "DD-PBE0": 0.01, "HISS": 0.06}, "imaginary_wavenumber_cm⁻¹": 60, "zero-point_change_eV": 0.01, "prefactor_THz": {"100 °C": 0.46, "250 °C": 0.48, "400 °C": 0.49}}, {"over_r²SCAN's_highest_eV": {"r²SCAN": -0.08, "HSE06": -0.01, "DD-PBE0": -0.01, "HISS": 0.07}, "imaginary_wavenumber_cm⁻¹": 137, "zero-point_change_eV": 0.01, "prefactor_THz": {"100 °C": 2.6, "250 °C": 2.8, "400 °C": 2.9}}], "rates": {"100 °C": {"prefactor_THz": 0.99, "log10_of_the_rate_per_second": {"r²SCAN": 5.4, "HSE06": 6.2, "DD-PBE0": 6.2, "HISS": 6.4, "HSE06, relaxed": 6.0}, "range_in_decades": 1.0, "H's_rate_over_D's": 1.2}, "250 °C": {"prefactor_THz": 0.97, "log10_of_the_rate_per_second": {"r²SCAN": 7.2, "HSE06": 7.8, "DD-PBE0": 7.7, "HISS": 7.9, "HSE06, relaxed": 7.6}, "range_in_decades": 0.7, "H's_rate_over_D's": 1.1}, "400 °C": {"prefactor_THz": 0.94, "log10_of_the_rate_per_second": {"r²SCAN": 8.1, "HSE06": 8.6, "DD-PBE0": 8.5, "HISS": 8.7, "HSE06, relaxed": 8.4}, "range_in_decades": 0.5, "H's_rate_over_D's": 1.1}}, "notes": ["Its rates, and H's over D's (in r²SCAN), count the other saddles given too, while the barrier and the prefactor beside them are those of r²SCAN's highest alone. A height over it is from single points at both saddles, as the search left them, with spin tested only at a narrow gap. Relaxed HSE06 takes HSE06's."]}, {"hop": "from H on metal to a hydroxyl", "saddles_on_the_way": 3, "H_moves_Å": [2.95], "film's_change": {"furthest_move": "O by 1.05 Å", "move_over_0.5_Å": "5 O, 1 La and 3 In", "bonds_broken": "3 In–O and 1 La–O", "bonds_made": "3 In–O"}, "saddle": {"its_unstable_mode_moves_most": "H", "hydrogen": [{"nearest_O_Å": 1.525, "its_metals": "In at 1.74 Å (3 O), La at 2.54 Å (7 O)", "Bader_charge_e": -0.08}], "atoms_within_3.5_Å_of_the_moving_H_xyz": "H 0.00 0.00 0.00; O -0.58 1.41 0.04; In 0.72 -1.26 -0.97; La -1.33 0.35 2.13; O 1.34 0.81 -2.09; In 1.46 2.11 -0.47; O -2.24 -1.74 0.23; In -2.32 1.34 -1.26; O 1.05 -2.41 1.63; O -0.51 -2.18 -2.45; O 3.43 -0.35 0.28; O 2.33 2.20 1.38", "imaginary_wavenumber_cm⁻¹": 678}, "end": {"hydrogen_is": "a hydroxyl", "hydrogen": [{"nearest_O_Å": 0.984, "next_O_Å": 2.41, "between_those_O_Å": 2.79, "nearest_O's_metals": "In at 2.22 Å (6 O), In at 2.39 Å (5 O), La at 2.57 Å (7 O)", "Bader_charge_e": 0.46}], "trapped_electrons": {"of_the_highest_filled_level": "In with 3 O has 25% (and gains 0.84 e)"}}, "end_over_the_start_eV": {"r²SCAN": 0.28, "HSE06": 0.14, "DD-PBE0": 0.17, "HISS": 0.35, "HSE06, relaxed": 0.15}, "barrier_eV": {"r²SCAN": 1.03, "HSE06": 0.99, "DD-PBE0": 1.0, "HISS": 1.12, "HSE06, relaxed": 1.01}, "barrier's_range_across_methods": {"eV": 0.13, "percent_of_their_mean": 12}, "zero-point_change_eV": -0.02, "rates": {"100 °C": {"prefactor_THz": 11.0, "log10_of_the_rate_per_second": {"r²SCAN": -0.8, "HSE06": -0.3, "DD-PBE0": -0.5, "HISS": -2.0, "HSE06, relaxed": -0.6}, "range_in_decades": 1.7, "H's_rate_over_D's": 1.6}, "250 °C": {"prefactor_THz": 9.5, "log10_of_the_rate_per_second": {"r²SCAN": 3.1, "HSE06": 3.4, "DD-PBE0": 3.3, "HISS": 2.2, "HSE06, relaxed": 3.2}, "range_in_decades": 1.2, "H's_rate_over_D's": 1.4}, "400 °C": {"prefactor_THz": 8.8, "log10_of_the_rate_per_second": {"r²SCAN": 5.2, "HSE06": 5.5, "DD-PBE0": 5.4, "HISS": 4.6, "HSE06, relaxed": 5.4}, "range_in_decades": 1.0, "H's_rate_over_D's": 1.4}}, "notes": ["At the end, in r²SCAN, the highest filled level lies over the conduction edge or within 0.3 eV of it, so in a larger cell the band may take its electrons."]}], "notes": ["It also shifts to and from a neighbouring place, over less than 0.2 eV and with too low a barrier back to count as a hop."]}], "note_on_the_runs": "A run of rough relaxations has up to four, with the time of all and the steps of the longest.", "run_times": ["rough r²SCAN relaxations of a search, in our DFT code, 21 runs (151 atoms): 176 to 1,152 s each on 4 vCPUs (AMD EPYC, Intel Xeon).", "rough r²SCAN bands, with their saddles and descents, in our DFT code, 72 runs (151 atoms): 233 to 5,005 s each on 4 vCPUs (AMD EPYC, AMD EPYC 9755, Intel Xeon).", "r²SCAN saddle search and single point, in our DFT code, 7 runs (151 atoms): 221 to 563 s each on 8 vCPUs (AMD EPYC, AMD EPYC 9755, Intel Xeon).", "single points in HSE06, DD-PBE0, HISS, with the search for lower states, in our DFT code, 10 runs (151 atoms): 36 to 58 s each on one H100.", "HSE06 saddle search and single point, in our DFT code, 5 runs (151 atoms): 30 to 37 s each on one H100.", "r²SCAN relaxation and single point, in our DFT code, 5 runs (151 atoms): 181 to 522 s each on 8 vCPUs (AMD EPYC, Intel Xeon).", "HSE06 relaxation and single point, in our DFT code, 5 runs (151 atoms): 22 to 29 s each on one H100.", "the whole cell's rough r²SCAN force constants, by finite differences, in our DFT code, 11 runs (151 atoms): 167 to 212 s each on one H100.", "single points in r²SCAN, HSE06, DD-PBE0, HISS, with the search for lower states, in our DFT code, 7 runs (151 atoms): 40 to 51 s each on one H100."]}